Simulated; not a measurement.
{"formula": "C7H20Cl3CoN4O5", "space_group": "Pc", "property": "electric field gradients and quadrupole couplings", "method": {"name": "r²SCAN+rVV10", "program": "dft", "known_error": "In our tests on 74 crystals, 83 quadrupole couplings of various elements lay typically 10% from the measured ones, and within 25% four times in five, though small ones can be far off."}, "notes": ["The gradients are for atoms at rest. Vzz is the tensor's principal value of largest size. A coupling is the size of eQVzz/h, for the isotope's tabulated quadrupole moment Q (Stone, IAEA, INDC(NDS)-0833, 2021). A site's number counts its element's sites in the structure's order.", "Our tests had no ²H, and no ¹⁴N in a molecule. Where water or a CH₃, NH₃ or NH₄ group turns, a measured coupling is an average, and can be far smaller.", "The remaining notes are on the crystal's structure and ground state.", "In a crystal of molecules, the gap in r²SCAN+rVV10 was typically 35 to 45% narrower than by G₀W₀ in our tests."], "caution": "Some of these results are doubtful; see the notes after them.", "values": {"sites": {"N1": {"Vzz_1e21_V_per_m2": -4.25, "asymmetry": 0.59, "isotope": "14N", "quadrupole_coupling_size_MHz": 2.1, "highest_NQR_line_MHz": 1.89}, "N2": {"Vzz_1e21_V_per_m2": -4.54, "asymmetry": 0.48, "isotope": "14N", "quadrupole_coupling_size_MHz": 2.24, "highest_NQR_line_MHz": 1.95}, "N3": {"Vzz_1e21_V_per_m2": -4.04, "asymmetry": 0.62, "isotope": "14N", "quadrupole_coupling_size_MHz": 2.0, "highest_NQR_line_MHz": 1.81}, "N4": {"Vzz_1e21_V_per_m2": -4.55, "asymmetry": 0.46, "isotope": "14N", "quadrupole_coupling_size_MHz": 2.25, "highest_NQR_line_MHz": 1.94}, "H1": {"Vzz_1e21_V_per_m2": 3.26, "asymmetry": 0.07, "isotope": "2H", "quadrupole_coupling_size_MHz": 0.226, "highest_NQR_line_MHz": 0.173}, "H2": {"Vzz_1e21_V_per_m2": 2.71, "asymmetry": 0.06, "isotope": "2H", "quadrupole_coupling_size_MHz": 0.187, "highest_NQR_line_MHz": 0.143}, "H3": {"Vzz_1e21_V_per_m2": 2.61, "asymmetry": 0.06, "isotope": "2H", "quadrupole_coupling_size_MHz": 0.18, "highest_NQR_line_MHz": 0.138}, "H4": {"Vzz_1e21_V_per_m2": 3.13, "asymmetry": 0.07, "isotope": "2H", "quadrupole_coupling_size_MHz": 0.216, "highest_NQR_line_MHz": 0.166}, "H5": {"Vzz_1e21_V_per_m2": 3.17, "asymmetry": 0.09, "isotope": "2H", "quadrupole_coupling_size_MHz": 0.219, "highest_NQR_line_MHz": 0.169}, "H6": {"Vzz_1e21_V_per_m2": 3.22, "asymmetry": 0.09, "isotope": "2H", "quadrupole_coupling_size_MHz": 0.222, "highest_NQR_line_MHz": 0.172}, "H7": {"Vzz_1e21_V_per_m2": 2.7, "asymmetry": 0.06, "isotope": "2H", "quadrupole_coupling_size_MHz": 0.186, "highest_NQR_line_MHz": 0.143}, "H8": {"Vzz_1e21_V_per_m2": 2.6, "asymmetry": 0.05, "isotope": "2H", "quadrupole_coupling_size_MHz": 0.179, "highest_NQR_line_MHz": 0.137}, "H9": {"Vzz_1e21_V_per_m2": 2.76, "asymmetry": 0.05, "isotope": "2H", "quadrupole_coupling_size_MHz": 0.191, "highest_NQR_line_MHz": 0.145}, "H10": {"Vzz_1e21_V_per_m2": 2.7, "asymmetry": 0.05, "isotope": "2H", "quadrupole_coupling_size_MHz": 0.187, "highest_NQR_line_MHz": 0.142}, "H11": {"Vzz_1e21_V_per_m2": 3.15, "asymmetry": 0.09, "isotope": "2H", "quadrupole_coupling_size_MHz": 0.217, "highest_NQR_line_MHz": 0.168}, "H12": {"Vzz_1e21_V_per_m2": 2.64, "asymmetry": 0.06, "isotope": "2H", "quadrupole_coupling_size_MHz": 0.182, "highest_NQR_line_MHz": 0.14}, "H13": {"Vzz_1e21_V_per_m2": 3.88, "asymmetry": 0.16, "isotope": "2H", "quadrupole_coupling_size_MHz": 0.268, "highest_NQR_line_MHz": 0.212}, "H14": {"Vzz_1e21_V_per_m2": 2.75, "asymmetry": 0.04, "isotope": "2H", "quadrupole_coupling_size_MHz": 0.19, "highest_NQR_line_MHz": 0.144}, "H15": {"Vzz_1e21_V_per_m2": 2.7, "asymmetry": 0.05, "isotope": "2H", "quadrupole_coupling_size_MHz": 0.187, "highest_NQR_line_MHz": 0.142}, "H16": {"Vzz_1e21_V_per_m2": 2.66, "asymmetry": 0.06, "isotope": "2H", "quadrupole_coupling_size_MHz": 0.184, "highest_NQR_line_MHz": 0.141}, "H17": {"Vzz_1e21_V_per_m2": 2.67, "asymmetry": 0.06, "isotope": "2H", "quadrupole_coupling_size_MHz": 0.185, "highest_NQR_line_MHz": 0.141}, "H18": {"Vzz_1e21_V_per_m2": 3.24, "asymmetry": 0.08, "isotope": "2H", "quadrupole_coupling_size_MHz": 0.224, "highest_NQR_line_MHz": 0.172}, "H19": {"Vzz_1e21_V_per_m2": 2.69, "asymmetry": 0.05, "isotope": "2H", "quadrupole_coupling_size_MHz": 0.186, "highest_NQR_line_MHz": 0.142}, "H20": {"Vzz_1e21_V_per_m2": 2.73, "asymmetry": 0.05, "isotope": "2H", "quadrupole_coupling_size_MHz": 0.189, "highest_NQR_line_MHz": 0.144}, "Co": {"Vzz_1e21_V_per_m2": 7.98, "asymmetry": 0.08, "isotope": "59Co", "quadrupole_coupling_size_MHz": 81.1, "highest_NQR_line_MHz": 17.4}, "C1": {"Vzz_1e21_V_per_m2": 2.99, "asymmetry": 0.25}, "C2": {"Vzz_1e21_V_per_m2": 3.6, "asymmetry": 0.32}, "C3": {"Vzz_1e21_V_per_m2": 2.98, "asymmetry": 0.33}, "C4": {"Vzz_1e21_V_per_m2": 3.13, "asymmetry": 0.3}, "C5": {"Vzz_1e21_V_per_m2": 3.19, "asymmetry": 0.27}, "C6": {"Vzz_1e21_V_per_m2": 3.14, "asymmetry": 0.25}, "C7": {"Vzz_1e21_V_per_m2": 3.14, "asymmetry": 0.28}, "O1": {"Vzz_1e21_V_per_m2": 19.8, "asymmetry": 0.05, "isotope": "17O", "quadrupole_coupling_size_MHz": 12.2, "highest_NQR_line_MHz": 3.67}, "O2": {"Vzz_1e21_V_per_m2": 19.5, "asymmetry": 0.02, "isotope": "17O", "quadrupole_coupling_size_MHz": 12.1, "highest_NQR_line_MHz": 3.62}, "O3": {"Vzz_1e21_V_per_m2": 19.8, "asymmetry": 0.03, "isotope": "17O", "quadrupole_coupling_size_MHz": 12.3, "highest_NQR_line_MHz": 3.68}, "O4": {"Vzz_1e21_V_per_m2": 19.4, "asymmetry": 0.03, "isotope": "17O", "quadrupole_coupling_size_MHz": 12.0, "highest_NQR_line_MHz": 3.59}, "O5": {"Vzz_1e21_V_per_m2": -16.8, "asymmetry": 0.94, "isotope": "17O", "quadrupole_coupling_size_MHz": 10.4, "highest_NQR_line_MHz": 2.78}, "Cl1": {"Vzz_1e21_V_per_m2": 15.8, "asymmetry": 0.09, "Vzz_axis": "towards a neighbouring Co", "isotope": "35Cl", "quadrupole_coupling_size_MHz": 31.2, "highest_NQR_line_MHz": 15.6}, "Cl2": {"Vzz_1e21_V_per_m2": 0.69, "asymmetry": 0.78, "Vzz_axis": "at 89° to its shortest bond (to O)", "isotope": "35Cl", "quadrupole_coupling_size_MHz": 1.36, "highest_NQR_line_MHz": 0.745}, "Cl3": {"Vzz_1e21_V_per_m2": 17.2, "asymmetry": 0.09, "Vzz_axis": "towards a neighbouring Co", "isotope": "35Cl", "quadrupole_coupling_size_MHz": 34.1, "highest_NQR_line_MHz": 17.1}}}, "structure": {"cell": {"a": 6.367, "b": 11.136, "c": 10.714, "beta": 113.43}, "sites": [["N", "2a", 0, 0.0987, 0], ["N", "2a", 0.1625, 0.2885, 0.9116], ["N", "2a", 0.3628, 0.1216, 0.2624], ["N", "2a", 0.5265, 0.3116, 0.1747], ["H", "2a", 0.0477, 0.0109, 0.0201], ["H", "2a", 0.0627, 0.4601, 0.9487], ["H", "2a", 0.1293, 0.4486, 0.8029], ["H", "2a", 0.2694, 0.254, 0.8701], ["H", "2a", 0.2623, 0.1432, 0.3135], ["H", "2a", 0.3544, 0.0307, 0.249], ["H", "2a", 0.389, 0.4816, 0.182], ["H", "2a", 0.4169, 0.4379, 0.4797], ["H", "2a", 0.5077, 0.3407, 0.3621], ["H", "2a", 0.6488, 0.1372, 0.4524], ["H", "2a", 0.644, 0.2769, 0.1414], ["H", "2a", 0.6732, 0.4828, 0.1942], ["H", "2a", 0.7207, 0.4091, 0.0001], ["H", "2a", 0.7132, 0.1099, 0.3078], ["H", "2a", 0.7289, 0.0887, 0.802], ["H", "2a", 0.792, 0.3242, 0.3728], ["H", "2a", 0.807, 0.3008, 0.8529], ["H", "2a", 0.8746, 0.1157, 0.0345], ["H", "2a", 0.8912, 0.2667, 0.7183], ["H", "2a", 1.0107, 0.0638, 0.8109], ["Co", "2a", 0.26, 0.2067, 0.0883], ["C", "2a", 0.1799, 0.4204, 0.9088], ["C", "2a", 0.4202, 0.4644, 0.9907], ["C", "2a", 0.5047, 0.4407, 0.142], ["C", "2a", 0.6017, 0.1584, 0.3452], ["C", "2a", 0.6167, 0.2911, 0.3236], ["C", "2a", 0.9073, 0.1172, 0.8504], ["C", "2a", 0.927, 0.2489, 0.8249], ["O", "2a", 0.1131, 0.1584, 0.4548], ["O", "2a", 0.1289, 0.3313, 0.5875], ["O", "2a", 0.2609, 0.1444, 0.6948], ["O", "2a", 0.4706, 0.2472, 0.5876], ["O", "2a", 0.5642, 0.4108, 0.9325], ["Cl", "2a", 0.0414, 0.3258, 0.1589], ["Cl", "2a", 0.2448, 0.2213, 0.5811], ["Cl", "2a", 0.4835, 0.0825, 0.0269]], "relaxed_in": "r²SCAN+rVV10", "starting_structure": "a measured one from the Crystallography Open Database"}, "ground_state": {"method": "r²SCAN+rVV10", "program": "dft", "energy_above_hull_meV_per_atom": 350, "magnetic_order": "none"}, "notes_on_the_results": {"notes": ["By Löwdin's projections, Cl1's p orbital along the axis of Vzz holds 1.68 electrons, and the two across it 1.94 each on average; Cl2's p orbital along the axis of Vzz holds 1.01 electrons, and the two across it 1.01 each on average; Cl3's p orbital along the axis of Vzz holds 1.66 electrons, and the two across it 1.95 each on average. These counts move charge from anions to cations, so they compare only between sites with like neighbours, and to about 0.03 electron. In our tests such counts followed large changes of a gradient, but not always those of about 10%.", "Where the asymmetry is near 1, Vzz's sign and axis say little."]}, "run_times": {"this_property": ["r²SCAN+rVV10 single point with electric field gradients (80 atoms, 60 k-points): 35 s on 16 vCPUs (AMD EPYC).", "r²SCAN+rVV10 single point (80 atoms, 60 k-points): 40 s on 16 vCPUs (AMD EPYC).", "Together these used 20 vCPU-minutes."]}}